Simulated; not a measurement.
{"formula": "P2N6H10S", "space_group": "P2_1/c", "property": "effective masses", "method": {"name": "r²SCAN+rVV10 without spin–orbit coupling or phonons, as the bare bands' conductivity masses, averaged over each edge's carriers at 300 K", "program": "The DFT code and BoltzTraP2 26.3.1"}, "notes": ["A carrier's mass is the harmonic mean over directions.", "The distance to the next band is the least at one k-point, among the states within 0.1 eV of the edge.", "Values are capped at 50 mₑ. A heavier mass is only rough, and the interpolation's noise can make it far too light.", "The remaining notes are on the crystal's structure and ground state.", "In a crystal of molecules, the gap in r²SCAN+rVV10 was typically 35 to 45% narrower than by G₀W₀ in our tests."], "caution": "Some of these results are doubtful; see the notes after them.", "values": {"electron_mass_mₑ": 0.48, "electron_masses_by_direction_mₑ": {"at 10° from the normal to the ab plane": 0.46, "along b": 0.47, "at 10° from a": 0.51}, "electron_density_of_states_mass_mₑ": 0.47, "effective_density_of_conduction_states_at_300_K_per_cm3": 8e+18, "conduction_bottom_at": "Γ", "distance_to_the_next_conduction_band_eV": 0.72, "hole_mass_mₑ": 5.3, "hole_masses_by_direction_mₑ": {"along b": 2.9, "along c": 4.6, "normal to the bc plane": "over 50"}, "hole_density_of_states_mass_mₑ": 5.7, "effective_density_of_valence_states_at_300_K_per_cm3": 3.5e+20, "valence_top_at": "Γ", "distance_to_the_next_valence_band_eV": 0.0}, "structure": {"cell": {"a": 9.954, "b": 7.555, "c": 9.862, "beta": 107.38}, "sites": [["P", "4e", 0.1345, 0.0851, 0.2152], ["P", "4e", 0.3074, 0.6985, 0.6583], ["N", "4e", 0.0125, 0.5631, 0.2424], ["N", "4e", 0.0803, 0.2203, 0.0761], ["N", "4e", 0.1689, 0.6159, 0.6813], ["N", "4e", 0.2995, 0.5895, 0.1267], ["N", "4e", 0.339, 0.6026, 0.523], ["N", "4e", 0.4389, 0.6881, 0.8076], ["H", "4e", -0.0053, 0.1758, -0.0031], ["H", "4e", 0.0186, 0.0389, 0.6769], ["H", "4e", 0.0581, 0.6766, 0.2208], ["H", "4e", 0.1569, 0.242, 0.5329], ["H", "4e", 0.2691, 0.542, 0.0261], ["H", "4e", 0.263, 0.5242, 0.4601], ["H", "4e", 0.2971, 0.4998, 0.2027], ["H", "4e", 0.3993, 0.6631, 0.4693], ["H", "4e", 0.4516, 0.5649, 0.8517], ["H", "4e", 0.4687, 0.2347, 0.7032], ["S", "4e", 0.2975, 0.2078, 0.3538]], "relaxed_in": "r²SCAN+rVV10", "starting_structure": "a calculated one from the Materials Project"}, "ground_state": {"method": "r²SCAN+rVV10", "program": "dft", "energy_above_hull_meV_per_atom": 0, "magnetic_order": "none"}, "notes_on_the_results": {"notes": ["Holes, whose edge lies at Γ: 2.92 mₑ along b, 4.58 along c and 370 normal to the bc plane, with a harmonic mean of 5.32. Their density-of-states mass, with all bands and valleys, is 5.75 mₑ. At the edge's own wavevector, the next band lies 0.17 eV lower. Among the states within 0.1 eV of the edge, that vertical distance falls to zero."], "on_the_method": {"known_error": "We have no test on crystals of molecules or on bands as narrow as its holes', whose masses depend strongly on the functional, and whose real carriers often hop as small polarons."}}, "run_times": {"this_property": ["r²SCAN+rVV10 single point with band energies, 6 runs (76 atoms, 18 k-points): from 7 s (bands at 1 k-point) to 2.5 min (bands at 151 k-points) on 16 vCPUs, summing to 6.3 min.", "BoltzTraP2, band interpolation and Boltzmann transport (76 atoms, 7 bands, 304 irreducible k-points): 3 s on 4 vCPUs (AMD EPYC).", "Together these used 1.7 vCPU-hours."]}}